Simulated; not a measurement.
{"step": "CHCHCH* → C2H2* + CH*", "face": "PtSi(011)", "about": "Part of a network of reactions for the thermal atomic layer deposition of PtSi on itself. The slab was cut from the crystal at rev-vdW-DF2's lattice (a = 5.657, b = 3.626, c = 5.967 Å), and is 8.2 Å thick, with its lowest 50% of atoms held and Si outermost. In rev-vdW-DF2 it had the lowest surface energy of 37 endings of 9 low-index faces that aren't polar, each in its smallest cell, at chemical potentials midway between those of the film's equilibria with its two neighbouring solids. In rev-vdW-DF2's tests of this slab with Cl, CO and an adatom, a finer k-mesh than the energies' moved an energy of adsorption by up to 0.02 eV (1.4%), and more held layers by 0.11 eV (9.7%), where the percentages are of those energies' mean size.", "method": "Plane-wave PAW DFT in our DFT code. rev-vdW-DF2 made the structures and vibrations, from starts that learned potentials proposed, and r²SCAN+rVV10, optB88-vdW and RPBE are single points on those structures. optB88-vdW is close kin to rev-vdW-DF2, so their agreement shows little, and RPBE has no dispersion, so it binds large fragments too weakly. A star marks what is adsorbed. Each fragment is alone in its cell on a clean face, where a film that grows is crowded and rough. Energies are electronic, with no zero-point energy unless they say so. The slab is Pt48Si48, with its lowest 48 atoms held, in a cell of 1.58 nm² by 25 Å, with a dipole correction. Its k-mesh is 2×2 shifted for structures and 2×2 shifted for energies, which are extrapolated from a Gaussian smearing of 0.2 eV. Each energy had a search for lower electronic states. rev-vdW-DF2's also tested for a magnet, and the other methods have spin only where it found one. Wavenumbers are with the slab held still, so by the reduced mass the stretch of a bond to one of its atoms is too low, by up to about half where that atom is much the lighter. Reactants and products are each at their lowest found, and apart, from runs that aren't among those timed here. Atoms count as bonded within 1.22 times the sum of their covalent radii plus 0.1 Å, and hollows of different stacking aren't told apart.", "search": "The learned potential PET-MAD began 18 scans and 40 guesses with the bonds half made, and refined the lowest, which it also tried at 24 other places. Another learned potential climbed from 32 copies of the lowest tops. DFT tried 2 of the lowest paths, and a lower one may exist. Moves between sites and conformers are taken to be faster than the step. One calculator jumped between all these structures, which is the likely cause of any warning on its trajectory's energy.", "known_errors": ["Against 15 barriers of small molecules on Ru, Rh, Ir and NiAl, derived from measurements (three are those of functionals that match molecular beams, one of them RPBE), the mean absolute error was 0.41 eV (46% of the mean size) in rev-vdW-DF2, 0.50 (55%) in r²SCAN+rVV10, 0.35 (39%) in optB88-vdW and 0.16 (18%) in RPBE. On average rev-vdW-DF2 put the 7 from the gas 0.56 eV (77%) too low, the 5 splittings on the surface 0.29 eV (31%) too low and the 3 recombinations 0.28 eV (22%) too high. In rev-vdW-DF2, 29 differences between them of over 0.2 eV (0.87 on average) were 58% off, and 86% had the right sign. So rev-vdW-DF2 missed our pass mark (0.2 eV and 25%, with differences under 50% off and 85% right in sign). RPBE met it. Trends between faces are barely tested. No measured case had a halogen, a precursor or a large ligand, or was on Mo or a silicide.", "A random 162 steps were searched again on PET-MAD alone, about three times as hard and from another seed. In rev-vdW-DF2 its top was over 0.1 eV lower (about 14% of a typical barrier) in 24, and that much higher in 11. Only 10 of the lower ones were converged saddles that lead to the products, and those were at most 0.5 eV lower.", "As a test of the program alone, VASP made r²SCAN+rVV10 single points on the same structures for 1099 steps of smaller fragments without spin. Its barriers differed from our DFT code's by a mean 0.004 eV (0.6% of their mean size), and by at most 0.03."], "outcome": "The top is a saddle that was converged on DFT's forces, with a negative curvature along its mode. DFT relaxations from its two sides gave the structures before and after it. Those could stop at 0.05 eV/Å, so either may be a shelf and no true minimum.", "top_above_the_reactants_eV": {"rev-vdW-DF2": 2.5, "r²SCAN+rVV10": 2.62, "optB88-vdW": 2.43, "RPBE": 2.57, "range": "0.19 eV, 8% of their mean size (0.19 eV without RPBE)"}, "reaction_energy_eV": {"rev-vdW-DF2": 1.35, "r²SCAN+rVV10": 1.31, "optB88-vdW": 1.28, "RPBE": 1.31, "range": "0.07 eV, 5% of their mean size (0.07 eV without RPBE)", "signs": "agree"}, "rates": {"about": "By transition-state theory, at kT/h over the highest in free energy of the top and the two sides, with no tunnelling, diffusion or count of equivalent paths. Where two fragments meet, a constant is per site, and is to be multiplied by both coverages. The adsorbate's atoms vibrate harmonically on a rigid slab, with imaginary modes and those under 50 cm⁻¹ raised to that, which understates the entropy of what is loosely bound.", "°C": [200, 300, 400], "forward": {"rev-vdW-DF2_zero_point_change_to_the_top_eV": -0.1, "rev-vdW-DF2_prefactor_over_the_top_at_300_°C_per_s": "9.0e+12", "log10_rate_constant_per_s": {"rev-vdW-DF2": [-12.7, -8.1, -4.9], "r²SCAN+rVV10": [-13.9, -9.2, -5.8], "optB88-vdW": [-11.9, -7.5, -4.4], "RPBE": [-13.4, -8.7, -5.4], "range": [2.0, 1.7, 1.4], "range_without_RPBE": [2.0, 1.7, 1.4]}}, "backward": {"rev-vdW-DF2_zero_point_change_to_the_top_eV": -0.04, "rev-vdW-DF2_prefactor_over_the_top_at_300_°C_per_s": "6.0e+12", "log10_rate_constant_per_s": {"rev-vdW-DF2": [0.9, 3.0, 4.5], "r²SCAN+rVV10": [-0.8, 1.6, 3.3], "optB88-vdW": [0.9, 3.0, 4.5], "RPBE": [-0.2, 2.1, 3.7], "range": [1.7, 1.4, 1.2], "range_without_RPBE": [1.7, 1.4, 1.2]}}}, "in_rev-vdW-DF2": {"apart": {"CHCHCH*": "C to 1 Pt and 1 Si; C to 1 Si", "CH*": "C to 1 Pt and 2 Si", "C2H2*": "C to 1 Si (×2)"}, "along_the_path": {"before": {"eV_against_the_top_on_the_structures_mesh": -2.48, "parting_C1–C3_Å": 1.47, "bonded": "C to 1 Pt and 1 Si; C to 1 Si"}, "top": {"eV_against_the_top_on_the_structures_mesh": 0.0, "parting_C1–C3_Å": 2.17, "bonded": "C to 1 Pt and 1 Si; C to 1 Si (×2)"}, "after": {"eV_against_the_top_on_the_structures_mesh": -1.06, "parting_C1–C3_Å": 3.14, "bonded": "C to 2 Pt and 2 Si; C to 1 Si (×2)"}}, "at_the_top": {"bonds_to_the_slab_Å": {"C1–Si(s)": [1.79], "C1–Pt(s)": [2.09], "C3–Si(s)": [1.95], "C5–Si(s)": [1.88]}, "own_bonds_Å": {"C1–H2": 1.09, "C3–H4": 1.1, "C3–C5": 1.36, "C5–H6": 1.1}, "bader_charge_e": -1.9, "bader_charges_e": {"C1": -0.86, "H2": 0.1, "C3": -0.56, "H4": 0.06, "C5": -0.68, "H6": 0.06}, "work_function_eV": {"clean": 5.07, "with_it": 4.65}, "d_band_centre_of_the_bonded_atoms_when_clean_eV": -3.52, "largest_move_of_a_slab_atom_Å": 1.16, "wavenumbers_cm-1": "265i 147 266 318 435 452 608 618 628 684 834 897 1020 1195 1372 3023 3046 3075", "structure_Å": "C1 0.00 0.00 0.87; H2 0.67 -0.35 1.66; C3 -1.82 0.29 2.01; H4 -1.60 0.57 3.04; C5 -2.62 -0.77 1.70; H6 -3.18 -1.32 2.47; Pt(s) -0.28 -1.09 -0.90; Si(s) -1.08 1.41 0.60; Si(s) -2.62 -1.28 -0.11"}}, "notes_on_the_results": {"doubts": ["CH* moves an atom of the slab by 0.8 Å, so it doesn't simply lie on the face as that was cut.", "The top moves an atom of the slab by 1.16 Å, so it doesn't simply lie on the face as that was cut."]}, "run_times": ["a search for a fragment's poses with the learned potential PET-MAD (102 atoms): 601 s on 16 vCPUs (AMD EPYC).", "a search for a step's saddles with the learned potential PET-MAD (102 atoms): 1,037 s on 16 vCPUs (AMD EPYC).", "rev-vdW-DF2 search for a saddle and its ends in our DFT code, with the learned potential PET-MAD choosing the steps (102 atoms): 810 s on 16 vCPUs (AMD EPYC).", "rev-vdW-DF2 relaxation of a slab in our DFT code (96 atoms): 43 s on 16 vCPUs (AMD EPYC).", "rev-vdW-DF2 single point on a slab in our DFT code, with a search for lower electronic states, 3 runs (96 to 102 atoms): 25 to 306 s each on 16 vCPUs (AMD EPYC).", "r²SCAN+rVV10 single point on a slab in our DFT code, with a search for lower electronic states, 2 runs (96 to 102 atoms): 137 to 240 s each on 16 vCPUs (AMD EPYC).", "optB88-vdW single point on a slab in our DFT code, with a search for lower electronic states, 2 runs (96 to 102 atoms): 42 to 95 s each on 16 vCPUs (AMD EPYC, Intel Xeon).", "RPBE single point on a slab in our DFT code, with a search for lower electronic states, 2 runs (96 to 102 atoms): 25 to 120 s each on 16 vCPUs (AMD EPYC, Intel Xeon).", "searches for saddles and their ends with a learned potential, and not DFT (102 atoms): 36 s on one shared H100.", "rev-vdW-DF2 force constants of an adsorbate by finite differences in our DFT code (102 atoms): 683 s on 16 vCPUs (AMD EPYC)."]}